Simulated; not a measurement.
{"formula": "SrPd12Si6", "space_group": "R-3m", "property": "plasma frequency and Fermi velocity", "method": {"name": "r²SCAN", "program": "The DFT code and BoltzTraP2 26.3.1", "known_error": "In our tests on 28 metals, its plasma frequencies missed the measured ones by 13% in the median and were mostly too high, most of all in the magnets Fe and FeSn, at 1.7 and 2.6 times the measured."}, "notes": ["BoltzTraP2 interpolated the bands from 1652 irreducible k-points. The sums over the Fermi surface are at 300 K, without spin–orbit coupling. The plasma frequency is Drude's, unscreened. All electrons are taken to have one mean free path λ, which isn't calculated. Correlations that make electrons heavier are left out."], "values": {"plasma_frequency_eV": 3.15, "rms_fermi_velocity_1e5_m_per_s": 3.8, "resistivity_times_mean_free_path_1e-16_ohm_m2": 20.5, "lowest_plasma_frequency_eV": 3.09, "highest_plasma_frequency_eV": 3.27, "resistivity_times_mean_free_path_along_best_axis_1e-16_ohm_m2": 19.0, "resistivity_times_mean_free_path_along_worst_axis_1e-16_ohm_m2": 21.4}, "structure": {"cell": {"a": 11.237, "c": 8.409}, "sites": [["Sr", "3a", 0, 0, 0], ["Pd", "18g", 0.3731, 0, 0.5], ["Pd", "18h", 0.0897, 0.9103, 0.3544], ["Si", "18h", 0.1447, 0.8553, 0.6093]], "relaxed_in": "r²SCAN", "starting_structure": "a calculated one from the Alexandria database"}, "ground_state": {"method": "r²SCAN", "program": "dft", "energy_above_hull_meV_per_atom": 31, "magnetic_order": "none"}, "notes_on_the_results": {"notes": ["The plasma frequency is 3.09 eV in the ab plane and 3.27 along c, with a root mean square of 3.15. On their own k-mesh, these sums have 0.42 states per eV and atom at the Fermi level.", "The resistivity times λ is 21.4 × 10⁻¹⁶ Ω m² in the ab plane and 19.0 along c, with a harmonic mean of 20.5."]}, "run_times": {"this_property": ["r²SCAN single point with band energies, 11 runs (19 atoms, 180 k-points): from 14 s (bands at 44 k-points) to 77 s (bands at 551 k-points) on 16 vCPUs, summing to 8.2 min.", "BoltzTraP2, band interpolation and Boltzmann transport, 5 runs (19 atoms): from 3 s (5 bands, 44 irreducible k-points) to 17 s (7 bands, 1,652 irreducible k-points) on 4 vCPUs (Intel Xeon), summing to 31 s.", "Together these used 2.2 vCPU-hours."]}}